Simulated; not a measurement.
{"formula": "TlSbO3", "space_group": "R-3", "property": "lattice thermal conductivity", "of": {"temperature_K": 600}, "method": {"name": "the phonons' Boltzmann equation with three-phonon, four-phonon and isotope scattering, and wave-like tunnelling between branches, on forces from r²SCAN+rVV10", "program": "The DFT code, phono3py 4.13 and FourPhonon 1.3, with our own scripts for the force constants", "known_error": "In our test of r²SCAN+rVV10 near 300 K on 14 crystals of layers or chains, and none of molecules, it was typically a factor of 1.4 from the measured value, and mostly too high."}, "notes": ["The crystal is taken as perfectly ordered, and any mixing of its elements on one kind of site, as in a solid solution, would usually lower the conductivity, and greatly if their masses differ widely.", "The conductivity is a mean over directions, for the perfect lattice as it is at 0 K, whether or not that survives to this temperature.", "The force constants were fitted to the forces in 142 randomly displaced supercells, with Born charges found by perturbation theory with r²SCAN.", "The strongest bonds set the cubic forces' share, which says little of a loosely held atom.", "The carriers' medians are weighted by the heat that each mode carries, and that of the free path needn't be the product of the other two. These medians follow whichever modes still carry the heat, so more scattering can raise them.", "Branches are counted from the lowest at each wavevector.", "The phonons' mesh has 1,089 wavevectors, and a listed mode's share of the heat is that of all its equivalent wavevectors together. The modes nearest Γ also stand for the longer waves that the mesh misses, so their shares, and those of the lowest frequencies, depend on the mesh. The four-phonon rates are sampled at random, so the lifetime and share of a mode that is scattered mostly that way can be far off.", "Tunnelling between branches is in the conductivity, and is left out of the shares of the heat and of the medians.", "Wavevectors q are in the reciprocal axes of the conventional cell.", "The vibrations are calculated without spin–orbit coupling, which can shift them with such heavy atoms.", "The remaining notes are on the crystal's structure and ground state.", "The gap in r²SCAN+rVV10 is typically 20 to 30% too narrow, by our tests."], "caution": "Some of these results are doubtful; see the notes after them.", "values": {"conductivity_W_per_m_K": 1.8, "conductivity_by_axis_W_per_m_K": {"a": 2.4, "b": 2.4, "c": null}, "isotopically_pure_conductivity_W_per_m_K": 1.8, "conductivity_in_100_nm_grains_W_per_m_K": 1.6, "frequency_below_which_heat_is_carried_in_100_nm_grains_cm-1": {"50%": 120, "90%": 315}, "percent_of_heat_by_the_lowest_three_branches_in_100_nm_grains": 33, "lattice_thermal_diffusivity_mm2_per_s": 0.79, "isochoric_heat_capacity_MJ_per_m3_K": 2.24, "heat_carriers": {"median_free_path_nm": 3.5, "median_speed_km_per_s": 2.2, "median_lifetime_ps": 1.4, "percent_of_heat_capacity_that_carries_half_the_heat": 5.6}, "frequency_below_which_heat_is_carried_cm-1": {"50%": 99, "90%": 313}, "percent_of_heat_by_frequency_cm-1": {"0 to 50": 37, "50 to 100": 13, "100 to 150": 11, "150 to 200": 11, "200 to 250": 5, "250 to 300": 13, "300 to 350": 5, "350 to 400": 0, "400 to 450": 0, "450 to 500": 0, "over 500": 5}, "percent_of_heat_by_branch": {"1": 11, "2": 14, "3": 13, "4": 1, "5": 2, "6": 2, "7 to 30": 58}, "modes_that_carry_the_most_heat": [{"branch": 3, "at": "q = (1/11, 0, 0)", "equivalent_wavevectors": 6, "frequency_cm-1": 29, "speed_km_per_s": 4.0, "lifetime_ps": 12, "percent_of_heat": 3.4}, {"branch": 2, "at": "q = (1/11, 0, 0)", "equivalent_wavevectors": 6, "frequency_cm-1": 16, "speed_km_per_s": 2.3, "lifetime_ps": 32, "percent_of_heat": 2.9}, {"branch": 3, "at": "q = (1/11, 0, 1/3)", "equivalent_wavevectors": 6, "frequency_cm-1": 31, "speed_km_per_s": 3.9, "lifetime_ps": 8.4, "percent_of_heat": 1.8}, {"branch": 3, "at": "q = (0, 1/11, 1/3)", "equivalent_wavevectors": 6, "frequency_cm-1": 30, "speed_km_per_s": 3.7, "lifetime_ps": 8.9, "percent_of_heat": 1.7}, {"branch": 2, "at": "q = (1/11, 0, 1/3)", "equivalent_wavevectors": 6, "frequency_cm-1": 17, "speed_km_per_s": 2.1, "lifetime_ps": 25, "percent_of_heat": 1.6}, {"branch": 2, "at": "q = (0, 1/11, 1/3)", "equivalent_wavevectors": 6, "frequency_cm-1": 18, "speed_km_per_s": 2.3, "lifetime_ps": 15, "percent_of_heat": 1.1}, {"branch": 3, "at": "q = (0, 0, 1/3)", "equivalent_wavevectors": 2, "frequency_cm-1": 10, "speed_km_per_s": 1.8, "lifetime_ps": 51, "percent_of_heat": 0.8}, {"branch": 3, "at": "q = (1/11, 0, 2/3)", "equivalent_wavevectors": 6, "frequency_cm-1": 35, "speed_km_per_s": 3.5, "lifetime_ps": 5.8, "percent_of_heat": 0.8}], "heat_capacity_weighted_anharmonic_linewidth_percent_of_frequency": 3.3, "cubic_forces_at_classical_thermal_displacements_percent_of_harmonic": 20, "four_phonon_percent_of_heat_carrying_phonons_scattering": 16, "tunnelling_percent_of_conductivity": 14}, "structure": {"cell": {"a": 5.322, "c": 21.064}, "sites": [["Tl", "6c", 0, 0, 0.1248], ["Sb", "6c", 0, 0, 0.3335], ["O", "18f", -0.0001, 0.381, 0.0526]], "relaxed_in": "r²SCAN+rVV10", "starting_structure": "a calculated one from the Materials Project"}, "ground_state": {"method": "r²SCAN+rVV10", "program": "dft", "energy_above_hull_meV_per_atom": 0, "magnetic_order": "none"}, "notes_on_the_results": {"notes": ["The lowest value by direction isn't settled, since much of it is tunnelling between modes, which this method overestimates across weakly bound layers or chains. So only the highest counts as a value.", "The conductivity would be 19% higher without four-phonon scattering, and 1% lower in the relaxation-time approximation.", "Our own correction for the longest sound waves, which phono3py's mesh samples poorly, gives 5% of the conductivity.", "The grains' walls are taken to scatter every phonon. The conductivity in grains includes 0.26 W/(m K) of tunnelling, which was calculated again with the walls' scattering added to the modes' widths.", "Tunnelling isn't calculated again for the mean values without four-phonon scattering and with one isotope of each element, but is held at 0.25 W/(m K).", "By the fitted force constants, the lowest optical mode at Γ is 61 cm⁻¹, moving the atoms mostly perpendicular to c, with 100% of its kinetic energy on Tl; and the lowest mode of the waves that double the cell, at q = (0, 0, 3/2), is 28 cm⁻¹, moving the atoms mostly perpendicular to c, with 43% of its kinetic energy on Tl, 41% on Sb and 16% on O. Under 40 cm⁻¹ the fit can be off by tens of cm⁻¹, and can hide a weak instability. A mode can be low because its atoms are heavy, so these shares needn't show which atom is held most loosely.", "A separate calculation of its harmonic spectrum, by frozen waves, found no imaginary mode at its own wavevectors."]}, "run_times": {"this_property": ["Drawing of randomly displaced supercells: 1 s on 4 vCPUs (AMD EPYC).", "r²SCAN+rVV10 single point, 54 runs: from 11 s (30 atoms, 6 k-points) to 25 s (40 atoms, 6 k-points) on 4 vCPUs (AMD EPYC), summing to 14 min.", "r²SCAN+rVV10 single point, 92 runs: from 6 s (50 atoms, 4 k-points) to 15 s (50 atoms, 2×2×2 k-mesh) on 16 vCPUs, summing to 13 min.", "r²SCAN DFPT permittivity and Born charges with their ground state (10 atoms, 81 k-points, further k-points of its own for the field's response): 16 s on 4 vCPUs (Intel Xeon 6975P-C).", "phono3py and FourPhonon, phonon Boltzmann transport with three-phonon scattering and randomly sampled four-phonon processes, after a fit of force constants to given forces (10 atoms, 1,089 three-phonon q-points): 4.8 min on 16 vCPUs (AMD EPYC).", "Together these used 5.8 vCPU-hours."]}}